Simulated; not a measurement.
{"formula": "NbMoCo6", "space_group": "P-6m2", "property": "magnetocrystalline anisotropy and orbital moments", "method": {"name": "r²SCAN with spin–orbit coupling, in the projected form, by second variation, summed by tetrahedra, without the spins' canting", "program": "dft", "known_error": "On 20 ferromagnetic metals in our tests, given their measured structures and orders, it had the measured easy direction for 16 and the anisotropy constant within a factor of two for 10, but another order can reverse its sign. r²SCAN has no unique form for spins that can tilt. On 60 random magnets with small cells, in the DFT code but with smearing, older PAW data and coarser k-meshes, the spin–orbit part in its multicollinear form, which we trust less, differed from the projected form's by a median of 21%, and had the other sign for 6."}, "notes": ["The anisotropy is for 0 K, and includes the dipolar energy. We haven't tested the orbital moments against measurements.", "An element's sites are numbered as they come in the structure.", "The remaining notes are on the crystal's structure and ground state.", "r²SCAN puts the magnetic metals Cr, Fe and Co too low in energy beside many of their compounds, so one that has been made can seem unstable, most of all where that element is among its competing phases.", "r²SCAN can give a metal moments that are too large, or that the real one lacks, and can choose the wrong order."], "caution": "The crystal's structure or ground state is in some doubt; see the notes after the results.", "values": {"anisotropy_constant_MJ_per_m3": -0.34, "anisotropy_energy_meV_per_magnetic_atom": -0.033, "easy_plane_at_right_angles_to": "c", "direction_is_clear_of_the_k_point_error": true, "field_that_turns_it_out_of_the_plane_T": 2.3, "spin_magnetisation_T": 0.37, "orbital_moments_μB": {"spins along c": {"Nb": -0.005, "Co1": 0.023, "Co2": 0.027}, "spins along a": {"Nb": -0.003, "Co1": 0.019, "Co2": 0.026}}}, "structure": {"cell": {"a": 5.095, "c": 4.101}, "sites": [["Nb", "1a", 0, 0, 0], ["Mo", "1d", "1/3", "2/3", 0.5], ["Co", "3j", 0.5044, 0.4956, 0], ["Co", "3k", 0.8254, 0.1746, 0.5]], "relaxed_in": "r²SCAN", "starting_structure": "a guess, made by putting other elements into a known structure and scaling its cell"}, "ground_state": {"method": "r²SCAN", "program": "dft", "energy_above_hull_meV_per_atom": 87, "magnetic_order": "ferromagnetic", "kind_of_order_is_decided_in_this_method": false}, "notes_on_the_results": {"notes": ["Spin–orbit coupling is added to the collinear state by second variation. In r²SCAN the spin moments within atomic spheres are Nb −0.29, Mo −0.35, Co1 0.65, Co2 0.77 μB. The magnetic atoms are taken to be those of Co1 and Co2.", "The spins lie in the plane at right angles to c. Along c they cost 0.0329 meV per magnetic atom more, so K = −0.344 MJ/m³, to within about 0.027 from the k-points and how they are summed.", "In meV per magnetic atom, the energy along a less that along c is made of −0.0351 from spin–orbit coupling in second variation with smearing, +0.0013 from removing the smearing and +0.0008 from the dipolar fields between the atoms (without a sample's shape). Half the change in each element's spin–orbit energy is Nb −0.0033, Mo −0.0127, Co −0.0182. That splits what two elements cause together equally between them, and would add up to the first part if second order were exact.", "Orbital moments are means over a site's atoms, projected on orthogonalised (Löwdin) atomic orbitals, in second variation, and positive where parallel to the atom's spin.", "As a magnet it has no easy axis, and so no magnetic hardness.", "The dipolar part is summed over the spin density of the run without spin–orbit coupling. It leaves out each atom's field on itself, taking an atom to be all the points that lie nearest to it. With touching spheres as the atoms, it would be +0.0009 meV per magnetic atom, in place of +0.0008.", "In its projected form, r²SCAN sees the spin density only along the direction that is being tested, so a tilt of the spins away from that direction has no exchange field. Symmetry lets the spins cant when they lie along some of these directions. The projected form leaves out the energy of that canting, which can exceed the whole anisotropy, and reverse its sign.", "The finest k-mesh has 4,608 points. The directions' energies are summed on it by tetrahedra, which have no smearing but converge more slowly with the k-mesh. The density, the spin and orbital moments and the elements' shares have a Gaussian smearing of 0.1 eV. The PAW data and the cutoff, of 561 eV, are the defaults of the DFT code.", "The remaining notes are on the crystal's structure and ground state.", "The magnetic order is undecided, since the lowest states are too close to rank with confidence."]}, "run_times": {"this_property": ["r²SCAN single point (8 atoms, 576 k-points, spin-polarised): 22 s on 4 vCPUs (Intel Xeon).", "NumPy and SciPy, dipolar sum over the spin density: 2 s on 4 vCPUs (Intel Xeon).", "r²SCAN single point with force-theorem magnetic anisotropy, continued from the converged state (8 atoms, 576 k-points, 4,608-point k-mesh for the non-self-consistent bands, spin-polarised): 3.1 min on 4 vCPUs (Intel Xeon).", "Together these used 14 vCPU-minutes."]}}